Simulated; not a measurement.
{"formula": "La4Ag2ZnAl", "space_group": "R-3m", "property": "magnetic ground state among collinear orders", "method": {"name": "r²SCAN", "program": "dft", "known_error": "On metals with no moment on V to Ni or in an f shell in our tests, it told rightly whether a magnet has a net moment or is an antiferromagnet in 4 of 7, gave moments to 7 of 18 that have no magnetic order, and made weak magnets' moments several times too large. Its competing phases and elements may have used any of our builds. Put on one zero, their energies agreed within 0.13 meV per atom in nine of ten, but about one magnetic run in fifty ended in another state."}, "notes": ["The moments are spins alone, and a site's is that within a sphere whose radius is about 0.4 of its atom's shortest bond.", "A label such as La1 counts that element's sites, in the structure's order.", "The polarisation is averaged over about 0.1 eV."], "caution": "Some of these results are doubtful; see the notes after them.", "structure": {"cell": {"a": 5.39, "c": 26.377}, "sites": [["La", "6c", 0, 0, 0.1226], ["La", "6c", 0, 0, 0.3728], ["Ag", "6c", 0, 0, 0.247], ["Zn", "3a", 0, 0, 0], ["Al", "3b", 0, 0, 0.5]], "relaxed_in": "r²SCAN", "starting_structure": "a calculated one from the Alexandria database"}, "values": {"magnetic_order": "ferromagnetic", "kind_of_order_is_decided_in_this_method": false, "net_moment_μB_per_formula_unit": 0.8, "magnetisation_T": 0.042, "site_moments_μB": {"La1": 0.08, "La2": 0.09}, "spin_polarisation_at_fermi_level_percent": 33, "list_of_orders": [{"order": "parallel spins", "energy_meV_per_magnetic_atom": 0}, {"order": "no moments", "energy_meV_per_magnetic_atom": 1.7}]}, "ground_state": {"method": "r²SCAN", "program": "dft", "energy_above_hull_meV_per_atom": 39}, "notes_on_the_results": {"notes": ["By their coarse meshes of k-points, the list's energies can be several meV off.", "The magnetic order is undecided, since the lowest states are too close to rank with confidence. One of them has no moments, and the values are for another. DFT often gives a metal weak moments that the real one lacks, so this one's may not be real.", "No state is clearly lower than this one, of those found from seven collinear starts. The list's distances and energies, per La, are from rougher runs with fewer k-points, on the structure relaxed from parallel spins. With the full k-points, and relaxed only where that promised a gain, the best other state lies 2.7 meV per La higher. One rougher run, whose opposed spins are slight within the atomic spheres, ended 0.4 meV per La above parallel spins, and isn't counted among the other states."]}}